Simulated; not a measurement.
{"formula": "Y5SbAs4", "space_group": "I4/m", "property": "plasma frequency and Fermi velocity", "method": {"name": "r²SCAN+rVV10", "program": "The DFT code and BoltzTraP2 26.3.1", "known_error": "In our tests on 28 metals, its plasma frequencies missed the measured ones by 13% in the median and were mostly too high, most of all in the magnets Fe and FeSn, at 1.7 and 2.6 times the measured."}, "notes": ["BoltzTraP2 interpolated the bands from 352 irreducible k-points. The sums over the Fermi surface are at 300 K, without spin–orbit coupling. The plasma frequency is Drude's, unscreened. All electrons are taken to have one mean free path λ, which isn't calculated. Correlations that make electrons heavier are left out."], "structure": {"cell": {"a": 9.296, "c": 5.895}, "sites": [["Y", "2a", 0, 0, 0], ["Y", "8h", 0.1905, 0.3964, 0], ["Sb", "2b", 0, 0, 0.5], ["As", "8h", 0.1025, 0.6999, 0]], "relaxed_in": "r²SCAN+rVV10", "starting_structure": "a calculated one from the Alexandria database"}, "values": {"plasma_frequency_eV": 1.96, "rms_fermi_velocity_1e5_m_per_s": 6.55, "resistivity_times_mean_free_path_1e-16_ohm_m2": 84.9, "lowest_plasma_frequency_eV": 1.95, "highest_plasma_frequency_eV": 1.97, "resistivity_times_mean_free_path_along_best_axis_1e-16_ohm_m2": 84.1, "resistivity_times_mean_free_path_along_worst_axis_1e-16_ohm_m2": 86.5}, "ground_state": {"method": "r²SCAN+rVV10", "program": "dft", "energy_above_hull_meV_per_atom": 26, "magnetic_order": "none"}, "notes_on_the_results": {"notes": ["The plasma frequency is 1.97 eV in the ab plane and 1.95 along c, with a root mean square of 1.96. On their own k-mesh, these sums have 0.088 states per eV and atom at the Fermi level.", "The resistivity times λ is 84.1 × 10⁻¹⁶ Ω m² in the ab plane and 86.5 along c, with a harmonic mean of 84.9."]}, "run_times": {"this_property": ["r²SCAN+rVV10 single point with band energies, 5 runs (10 atoms, 180 k-points): from 8 s (bands at 50 k-points) to 16 s (bands at 320 k-points) on 16 vCPUs (AMD EPYC), summing to 63 s.", "BoltzTraP2, band interpolation and Boltzmann transport, 3 runs (10 atoms): from 7 s (6 bands, 125 irreducible k-points) to 8 s (6 bands, 352 irreducible k-points) on 4 vCPUs (Intel Xeon), summing to 23 s.", "Together these used 18 vCPU-minutes."]}}